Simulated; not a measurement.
{"formula": "Ba2In5P5", "space_group": "Pnma", "property": "point defect", "of": {"defect": "S on P's site", "site": ["P", "4c", 0.3849, 0.25, 0.5116]}, "method": {"name": "HSE06 supercell at one k-point, with the atoms held where r²SCAN+rVV10 left them after a search in PBEsol, and corrected for its size", "program": "VASP 6.6.1, with our DFT code for the band gap and the permittivities, and pydefect 0.10.1 for the correction"}, "notes": ["Only the nearest neighbours are listed, so longer bonds may be left out.", "A shallow level's depth isn't the hybrid's own, since the model takes its mass and permittivity from the study in r²SCAN."], "caution": "Some of these results are doubtful; see the notes after them.", "structure": {"cell": {"a": 17.316, "b": 4.17, "c": 17.519}, "sites": [["Ba", "4c", 0.0196, 0.25, 0.1216], ["Ba", "4c", 0.0415, 0.25, 0.63], ["In", "4c", 0.1576, 0.25, 0.3102], ["In", "4c", 0.1717, 0.25, 0.9412], ["In", "4c", 0.2897, 0.25, 0.6258], ["In", "4c", 0.3134, 0.25, 0.2767], ["In", "4c", 0.3298, 0.25, 0.9725], ["P", "4c", 0.084, 0.25, 0.4412], ["P", "4c", 0.1046, 0.25, 0.8088], ["P", "4c", 0.3025, 0.25, 0.1249], ["P", "4c", 0.3849, 0.25, 0.5116], ["P", "4c", 0.3917, 0.25, 0.7353]], "relaxed_in": "r²SCAN+rVV10", "starting_structure": "a measured one from the Crystallography Open Database"}, "values": {"host_band_gap_eV": 0.86, "stable_charges": [1, 0], "transition_levels": [{"charges": "+1/0", "above_valence_band_eV": 0.84, "below_conduction_band_eV": 0.02, "kind": "shallow donor"}]}, "ground_state": {"method": "r²SCAN+rVV10", "program": "our DFT code", "energy_above_hull_meV_per_atom": 0, "magnetic_order": "none"}, "notes_on_the_results": {"notes": ["Charges from +1 to −1 were calculated, in a supercell of 144 atoms whose images lie 12.5 Å apart. There, at one mean-value k-point, away from Γ, VASP relaxed 13 defect structures with PBEsol, and then, with r²SCAN+rVV10, the best at each charge that the defect held. A relaxation stops, often at its first step in the second functional, once it is predicted to gain under 4 meV more in the first or 8 meV in the second, and that gain is counted. One that runs out of steps may have up to 50 meV left. The size correction (after Kumagai and Oba) uses a static permittivity of 18 to 22 by axis. Of three sites it is on the one that is lowest at a charge of +1, by 0.23 and 0.46 eV in PBEsol. Its other charges were started only there, and on another site its levels may differ. Of the five sites that P has, only three were calculated.", "VASP then ran HSE06 on three of the defect's structures and on the perfect cell, with the atoms held. Those are the states that were stable in r²SCAN or might become so, and the hybrid hasn't tested any other charge. The valence-band top is the perfect cell's highest level, moved by r²SCAN's step from its k-point to the true top, and the gap of 0.9 eV is HSE06's by our DFT code.", "As the Fermi level rises through the gap, the defect's charge goes from +1 to 0. (+1/0) is shallow: no deeper state of its electron was found, and a hydrogen-like model with a calculated band mass of 0.47 free-electron masses binds it by roughly 0.016 eV. No negative state was found to be stable in the gap (though the crossing (+1/−1) lies only 0.11 eV inside the conduction band).", "Counting from the valence-band top, the study from r²SCAN+rVV10's energies, in the same gap, has (+1/0) shallow, about 0.016 eV from the conduction-band bottom by a hydrogen-like model.", "At a charge of +1, it has 3 In at 2.65 to 2.72 Å, where P had 3 In at 2.61 Å.", "In HSE06 some of the charge is in a band at a charge of 0, so that state is left out.", "At a charge of −1 the extra electrons spread widely from each of the search's usual starting structures that settled in PBEsol, whose conduction band lies too low. So four distorted starting structures were relaxed again at a k-point where that band lies 0.29 eV higher. The lowest structure that kept those electrons localised was relaxed in r²SCAN+rVV10 at the usual k-point, and kept them there too.", "These further numbers aren't settled. A state at a charge of 0 isn't counted, since some of the charge is in a band. If it is counted, then by HSE06's own states, at +1, 0 and −1, (+1/0) lies 0.11 eV inside the conduction band. The energy of so spread an electron depends on the cell. At its one k-point, the perfect crystal's lowest empty level lies 0.24 eV above the conduction-band bottom, and the electron gains up to 0.03 eV by exchange with itself.", "The remaining notes are on the crystal's structure and ground state.", "At its size, the gap in r²SCAN+rVV10 is typically 20 to 40% too narrow, by our tests, and can be under half the real one."], "on_the_method": {"known_error": "Twenty donors' levels were 0.13 eV from measured ones on average, but the eight deeper than 0.1 eV were 0.3 off and the worst 1.2."}}, "run_times": {"this_property": ["Our DFT code, r²SCAN single point (48 atoms, 8 k-points): 37 s on 4 vCPUs (AMD EPYC).", "Our DFT code, r²SCAN single point (48 atoms, 40 k-points): 25 s on 16 vCPUs (AMD EPYC).", "Our DFT code, r²SCAN single point with band energies, 2 runs (48 atoms, 24 k-points): 30 s (bands at 5 k-points) and 77 s (bands at 68 k-points) on 16 vCPUs (AMD EPYC).", "Our DFT code, HSE06 single point with band energies (48 atoms, 5 k-points, bands at 1 k-point): 4.8 min on 32 vCPUs (AMD EPYC).", "Our DFT code, r²SCAN single point with band energies (48 atoms, 24 k-points, bands at 4 k-points): 43 s on 4 vCPUs (Intel Xeon 6975P-C).", "Our DFT code, r²SCAN DFPT Γ-point phonons, permittivity and Born charges with their ground state (48 atoms, 40 k-points, further k-points of its own for the field's response): 27 min on 16 vCPUs (AMD EPYC).", "pydefect, finite-size charge corrections, 18 runs: 2 to 5 s each on 4 vCPUs, summing to 57 s.", "Its runs, timed or not, include those on the perfect crystal, and the semilocal search for the defect's structures."]}}